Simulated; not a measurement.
{"material": "amorphous Fe₆₈B₂₆Zr₆", "nominal_atomic_percent": {"B": 26.0, "Fe": 68.0, "Zr": 6.0}, "how_its_cells_were_made": "The learned potential PET-OMat-S 1.0 cooled 4 melts of about 100 atoms (starting temperature 2400 to 2700 K) at 66 to 74 K/ps, with its pressure corrected to DFT's, to 45% of their starting temperature, and then to 300 K in a few ps. VASP, in r²SCAN at one k-point, with collinear spin from a ferromagnetic start, then relaxed each glass's atoms and volume at 0 K. So fast a quench leaves more disorder than a real glass has, and the composition may really crystallise or unmix.", "cell": "Number 3 of 4. One cell's values scatter about the glass's.", "atoms_in_the_cell": {"B": 26, "Fe": 68, "Zr": 6}, "structure": {"method": "A learned potential's quench, relaxed in r²SCAN by VASP.", "cubic_cell_side_angstrom": 10.226, "positions_angstrom": {"B": [[6.87, 8.49, 3.8], [4.43, 7.49, 0.94], [4.92, 2.35, 1.59], [3.51, 0.69, 4.55], [9.34, 7.96, 1.12], [4.84, 0.12, 8.08], [2.43, 5.11, 0.19], [6.95, 7.53, 6.78], [9.03, 5.33, 5.48], [7.72, 1.25, 0.98], [1.53, 8.8, 3.39], [5.79, 0.97, 0.98], [5.42, 6.21, 1.56], [1.63, 4.19, 1.5], [8.43, 2.84, 7.36], [3.92, 3.05, 7.65], [1.93, 8.98, 0.05], [1.8, 9.58, 7.26], [10.14, 4.45, 1.7], [3.68, 7.11, 7.83], [2.2, 3.23, 7.72], [3.4, 9.33, 3.85], [0.83, 0.75, 6.77], [9.23, 10.01, 8.67], [8.58, 2.48, 3.84], [0.01, 9.68, 3.72]], "Fe": [[6.76, 5.08, 0.42], [1.73, 9.82, 5.21], [4.28, 0.49, 2.39], [0.92, 5.38, 4.9], [4.95, 6.38, 9.51], [8.78, 8.31, 2.96], [2.89, 8.58, 1.86], [9.07, 6.91, 6.81], [9.2, 5.17, 3.45], [2.83, 7.28, 4.23], [0.19, 7.72, 4.77], [5.53, 0.01, 4.4], [8.5, 1.7, 9.2], [9.4, 3.34, 5.58], [8.83, 9.83, 0.38], [7.5, 4.58, 6.74], [6.41, 2.11, 7.85], [1.82, 7.5, 6.76], [10.1, 9.13, 6.9], [5.48, 8.3, 8.15], [8.21, 8.73, 5.52], [7.91, 8.7, 8.14], [6.45, 10.02, 6.67], [5.38, 6.14, 6.93], [0.46, 3.19, 3.26], [6.82, 9.78, 2.08], [5.06, 3.89, 5.93], [3.22, 5.02, 8.3], [4.69, 9.41, 0.23], [3.46, 5.93, 1.85], [7.12, 4.15, 4.26], [7.04, 2.11, 5.49], [3.81, 9.28, 6.31], [8.39, 4.06, 9.12], [9.22, 0.95, 2.51], [2.87, 4.56, 3.65], [0.29, 2.43, 7.83], [6.51, 2.77, 0.21], [2.67, 7.02, 9.82], [2.77, 1.16, 7.82], [1.74, 0.78, 3.04], [5.05, 8.11, 2.81], [10.05, 1.18, 4.92], [7.43, 6.27, 8.51], [7.88, 0.28, 4.23], [4.32, 4.1, 0.36], [8.77, 0.84, 6.92], [2.92, 2.67, 2.02], [8.24, 3.52, 1.84], [5.54, 4.18, 2.4], [0.89, 0.22, 9.04], [3.18, 5.7, 5.99], [7.46, 6.55, 4.95], [4.62, 1.46, 6.28], [3.1, 9.04, 8.64], [0.44, 4.85, 9.98], [6.64, 0.16, 9.46], [4.64, 2.5, 3.97], [5.5, 7.93, 5.32], [7.14, 6.24, 2.7], [0.59, 9.41, 1.5], [2.62, 0.66, 0.52], [4.48, 1.7, 9.48], [4.99, 5.79, 4.16], [8.88, 5.93, 0.96], [5.68, 4.25, 8.51], [2.33, 3.1, 9.68], [6.72, 1.93, 2.8]], "Zr": [[2.13, 2.63, 5.43], [6.98, 7.83, 0.39], [0.96, 6.6, 2.16], [0.05, 7.68, 9.25], [0.57, 5.0, 7.41], [0.26, 2.12, 0.69]]}}, "density": {"method": "The volume that VASP's r²SCAN gave after the learned potential's quench.", "known_error": "Against 31 measured amorphous metals it was 3% high on average, and its root-mean-square error in a change was 9%.", "g_per_cm3": 7.18}}